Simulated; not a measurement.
{"formula": "SrLaNiTaO6", "space_group": "F-43m", "property": "relaxed structure and formation energy", "method": {"name": "r²SCAN+U (U = 2.4 eV on Ni)", "program": "dft", "known_error": "On oxides and halides with a U in our tests, it missed measured formation enthalpies by 0.03 eV per atom and volumes by 1% on average. Its competing phases and elements may have used any of our builds. Put on one zero, their energies agreed within 0.13 meV per atom in nine of ten, but about one magnetic run in fifty ended in another state."}, "notes": ["A learned potential took the relaxation's first steps, and DFT finished it. No distortion of lower symmetry was looked for, except any that an order of spins or orbitals brings, so the crystal may be unstable against one.", "The values with spin–orbit coupling rest on a further run, with no atom moved and the spins started along c. All the others leave it out.", "The hull is built from a list of measured and predicted phases of these elements, in the same method. Most of those were relaxed by a learned potential and then loosely by DFT, which in a few left the potential's cell as it was.", "The energies of the metals with a U, and of O₂, F₂ and Cl₂, each have a shift that is fitted to measured formation enthalpies.", "The relaxed crystal is itself among the listed phases, one from the Materials Project.", "Its gap is called direct or indirect in the zone of the magnetic cell, which is twice as large as the crystal's primitive cell and folds its bands.", "In our tests on oxides of divalent Mn or Ni, the gap in r²SCAN with a U was mostly too narrow, by up to 1.8 eV.", "r²SCAN+U can choose the wrong magnetic order, or give one to a crystal that really has none."], "caution": "Some of these results are doubtful; see the notes after them.", "values": {"formation_energy_eV_per_atom": -3.057, "energy_above_hull_meV_per_atom": 49, "band_gap_eV": 3.41, "gap_is_direct": false, "least_direct_gap_eV": 3.47, "density_g_per_cm3": 7.44, "volume_Å3_per_atom": 12.55, "magnetic_order": "antiferromagnetic", "kind_of_order_is_decided_in_this_method": true, "net_moment_μB_per_formula_unit": 0.0, "formation_energy_with_spin_orbit_eV_per_atom": -3.057, "band_gap_with_spin_orbit_eV": 3.34, "dimensions_of_bonding": 3, "is_polar": false, "nearest_neighbours_Å": {"Ta–O": 1.96, "Ni–O": 2.01, "La–O": 2.81, "Sr–O": 2.81}, "neighbours": {"Sr": "12 O at 2.81 Å [SrO₁₂ cuboctahedron]", "La": "12 O at 2.81 Å [LaO₁₂ cuboctahedron]", "Ni": "6 O at 2.01 Å [NiO₆ octahedron]", "Ta": "6 O at 1.96 Å [TaO₆ octahedron]", "O": "1 Ta at 1.96 Å, 1 Ni at 2.01 Å (Ta–O–Ni 180°), 2 La at 2.81 Å and 2 Sr at 2.81 Å"}, "shortest_distances_of_other_pairs_Å": {"Sr–Ni": 3.44, "Sr–Ta": 3.44, "La–Ni": 3.44, "La–Ta": 3.44, "Sr–La": 3.97, "Ni–Ta": 3.97}, "lowest_mixture_of_other_formulas": [{"formula": "Sr3NiTa2O9", "space_group": "P-3m1", "share_of_atoms": 0.5, "formation_energy_eV_per_atom": -3.141, "structure_is_from": "OQMD"}, {"formula": "La3TaO7", "space_group": "Cmcm", "share_of_atoms": 0.367, "formation_energy_eV_per_atom": -3.741, "structure_is_from": "the Materials Project"}, {"formula": "NiO", "space_group": "Fm-3m", "share_of_atoms": 0.133, "formation_energy_eV_per_atom": -1.234, "structure_is_from": "the Materials Project"}], "energy_above_that_mixture_meV_per_atom": 49}, "structure": {"cell": {"a": 7.948}, "sites": [["Sr", "4a", 0, 0, 0], ["La", "4b", 0.5, 0.5, 0.5], ["Ni", "4c", 0.25, 0.25, 0.25], ["Ta", "4d", 0.75, 0.75, 0.75], ["O", "24g", 0.5032, 0.25, 0.25]], "relaxed_in": "r²SCAN+U (U = 2.4 eV on Ni)", "before_relaxation": {"source": "a calculated one from the Alexandria database", "space_group": "F-43m", "cell": {"a": 8.009}, "sites": [["Sr", "4a", 0, 0, 0], ["La", "4b", 0.5, 0.5, 0.5], ["Ni", "4c", 0.25, 0.25, 0.25], ["Ta", "4d", 0.75, 0.75, 0.75], ["O", "24g", 0.503, 0.25, 0.25]]}}, "notes_on_the_results": {"notes": ["Through its 12 O, Sr shares faces with 6 La, 4 Ni and 4 Ta, and corners with 12 Sr. Through its 12 O, La shares faces with 6 Sr, 4 Ni and 4 Ta, and corners with 12 La. Through its 6 O, Ni shares faces with 4 Sr and 4 La, and corners with 6 Ta. Through its 6 O, Ta shares faces with 4 Sr and 4 La, and corners with 6 Ni.", "The formation energy is relative to fcc Sr (ferromagnetic in r²SCAN, unlike the real metal; the moments lower that metal by about 8 meV per Sr atom), double hcp La, Ni's fitted energy, bcc Ta and O₂'s fitted energy.", "Another structure of this formula, one from the Materials Project in space group Cm, lies 33 meV per atom below the crystal. That structure has a formation energy of −3.090 eV per atom and 12.6 Å³ per atom, and is listed with 50 atoms in its primitive cell. On its own mesh of k-points, that structure's gap is 3.0 eV in r²SCAN+U (a full calculation may find another magnetic order, and a gap that differs by about 1 eV).", "Occupations of the d shells' natural orbitals, out of 1 for each spin, with U = 2.4 eV on Ni: Ni, majority 0.99 × 5 and minority 0.99 × 3, 0.15 × 2."]}, "run_times": {"relaxation_and_ground_state": ["The learned potential PET-OMat, first guess at the structure, which DFT may not use (10 atoms): 8 s on 4 vCPUs (AMD EPYC).", "r²SCAN+U single point, 7 runs: from 6 s (10 atoms, 4×4×4 k-mesh, light settings) to 27 s (10 atoms, 8×8×8 k-mesh, spin-polarised) on 4 vCPUs (Intel Xeon), summing to 1.9 min.", "r²SCAN+U single point (20 atoms, 256 k-points, spin-polarised): 38 s on 16 vCPUs (Intel Xeon).", "r²SCAN+U relaxation (10 atoms, 4×4×4 k-mesh, spin-polarised, 5 steps): 18 s on 4 vCPUs (Intel Xeon).", "r²SCAN+U single point with band energies, 3 runs (20 atoms, 256 k-points, spin-polarised): from 22 s (bands at 12 k-points) to 37 s (bands at 32 k-points) on 16 vCPUs, summing to 83 s.", "r²SCAN+U single point with band energies (20 atoms, 36 k-points, bands at 11 k-points, spin-polarised): 44 s on 4 vCPUs (Intel Xeon).", "r²SCAN+U+SOC single point with band energies (20 atoms, 36 k-points, bands at 11 k-points): 44 s on 16 vCPUs (Intel Xeon).", "Together these used 56 vCPU-minutes."]}}